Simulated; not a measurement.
{"formula": "Pd2RhTe6", "space_group": "C2/m", "property": "Bader charges", "method": {"name": "r²SCAN+rVV10, with Bader's analysis of the density", "program": "our DFT code", "known_error": "In our tests on over 100 crystals, our DFT code's and VASP's mean charges of an element differed by 0.01 e in the median, and by about 0.3 e at most, in perchlorates, where our DFT code's match a calculation with all the electrons."}, "notes": ["Sites are numbered by element in the order of the structure's list, and are given only where an element's atoms differ by 0.05 e or more.", "A Bader charge is not an oxidation state: in a salt it's usually smaller, and in an alloy it also counts how the atoms share the space.", "Our own script averages the atoms' charges, and gives any maximum of the density on a bond between two like atoms of a non-metal or metalloid to those atoms.", "Electrons between the atoms, as in an electride, count as an atom's unless the density has a maximum there.", "The values leave out spin–orbit coupling."], "values": {"mean_charges_e": {"Pd": -0.17, "Rh": -0.2, "Te": 0.09}, "charges_of_unlike_sites_e": {"Te1": 0.04, "Te2": 0.11, "Te3": 0.12}, "mean_basin_volumes_Å3": {"Pd": 18.6, "Rh": 18.0, "Te": 27.6}}, "structure": {"cell": {"a": 20.534, "b": 4.044, "c": 5.322, "beta": 90.86}, "sites": [["Pd", "4i", 0.3396, 0, 0.508], ["Rh", "2a", 0, 0, 0], ["Te", "4i", 0.1201, 0, 0.1933], ["Te", "4i", 0.2173, 0, 0.7561], ["Te", "4i", 0.4584, 0, 0.2796]], "relaxed_in": "r²SCAN+rVV10", "starting_structure": "a calculated one from the Open Quantum Materials Database"}, "ground_state": {"method": "r²SCAN+rVV10", "program": "our DFT code", "energy_above_hull_meV_per_atom": 20, "magnetic_order": "none"}, "notes_on_the_results": {"notes": ["The remaining notes are on the crystal's structure and ground state.", "The crystal lies 20 meV per atom above another structure of this formula, one built by analogy with a form of Pd₂AuTe₆, in space group P-31m."]}, "run_times": {"this_property": ["Our DFT code, r²SCAN+rVV10 single point with Bader charges (9 atoms, 400 k-points): 17 s on 16 vCPUs (AMD EPYC)."]}}